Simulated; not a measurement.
{"formula": "TbMnO3", "space_group": "Pnma", "property": "the electronic and static permittivities, Born charges and optical vibrations at Γ", "method": {"name": "the dielectric response, starting from the crystal as relaxed in r²SCAN+rVV10", "program": "our DFT code", "run_in": "PBEsol+U", "as_run": ["Perturbation theory here doesn't take r²SCAN+rVV10 with spin, so the crystal was relaxed again in PBEsol+U, with a U of 3.9 eV on Mn. Its cell is then 0.9% larger, and its gap on the k-mesh is 1.35 eV."], "in_general": "Perturbation theory gives the electronic permittivity and Born charges, without dispersion corrections. Where it can't take the ground state's functional, the crystal is relaxed in another. Harmonic vibrations give the ions' part. Against measurements, r²SCAN's electronic permittivity was typically 5% off (HSE06's 2%), at worst 31% high or 66% low, and the top frequency 3%. Across 120 crystals, r²SCAN's static permittivity was typically 4% off below 20, and 21% above. Our DFT code gives the electrons' response and force constants. A repeat uses VASP. Our own scripts take slopes where VASP gives only forces or Berry phases, impose symmetry and sum rules, find the modes, and apply Gonze and Lee's formulas.", "caveats": ["In our tests on other crystals, without a U, PBEsol's electronic permittivity was typically 10% above measurement, and more at narrow gaps.", "Our PAW files hold the 4f electrons of Tb in the core, as those of a trivalent ion, so its 4f moments and levels are left out unless a method treats that shell by name."]}, "notes": ["Our DFT code calculated the response to a field and the vibrations at Γ by perturbation theory in PBEsol+U, for the relaxed crystal, in its magnetic order."], "structure": {"cell": {"a": 5.799, "b": 7.378, "c": 5.256}, "sites": [["Tb", "4c", 0.0827, 0.25, 0.4812], ["Mn", "4a", 0, 0, 0], ["O", "4c", 0.4656, 0.25, 0.6095], ["O", "8d", 0.1767, 0.5526, 0.7025]], "relaxed_in": "r²SCAN+rVV10", "starting_structure": "a measured one from the Crystallography Open Database"}, "values": {"electronic_permittivity": 6.25, "static_permittivity": 18.1, "refractive_index": 2.501, "birefringence": 0.208, "lowest_optical_vibration_at_Γ_in_cm⁻¹": 85, "highest_vibration_at_Γ_without_the_longitudinal_shift_in_cm⁻¹": 628, "highest_vibration_at_Γ_with_the_longitudinal_shift_in_cm⁻¹": 698}, "notes_on_the_results": {"notes": ["Perturbation theory here doesn't take r²SCAN+rVV10 with spin, so the crystal was relaxed again in PBEsol+U, with a U of 3.9 eV on Mn. Its cell is then 0.9% larger, and its gap on the k-mesh is 1.35 eV. In our tests on other crystals, without a U, PBEsol's electronic permittivity was typically 10% above measurement, and more at narrow gaps.", "Electronic permittivity ε∞, with the ions held: 6.34 along a, 5.69 along b and 6.73 along c, with a mean of 6.25. Well below the gap and above the vibrations, the mean gives a refractive index of 2.501, and the birefringence is 0.208.", "Born charges in e, as means over directions: Tb +3.86 (principal values +3.61, +3.70 and +4.27), Mn +3.25 (principal values +2.64, +3.42 and +3.70), O1 −2.34 (principal values −3.20, −2.08 and −1.74), O2 −2.39 (principal values −3.00, −2.19 and −1.97).", "Static permittivity, with the ions free and the cell held: 16.1 along a, 17.1 along b and 21.3 along c, with a mean of 18.1. Of the 11.9 that the ions add to the mean, 1.90 comes from the vibration at 179 cm⁻¹ (kinetic energy 36% Tb, 33% Mn and 31% O), 1.67 from that at 256 cm⁻¹ (48% Mn and 47% O) and 1.56 from that at 164 cm⁻¹ (39% Mn, 35% Tb and 26% O). The polar vibrations' mean frequency, weighted by what each adds and taken over inverse squares, is 237 cm⁻¹.", "Optical vibrations at Γ, without the longitudinal shift, run from 85 to 628 cm⁻¹, and number 57. The lowest one's kinetic energy is 84% Tb and 12% Mn, and the highest one's 98% O. With the field that a long polar wave brings, the highest frequency in any direction is 698 cm⁻¹, and that vibration's kinetic energy is 78% O and 20% Mn."]}, "run_times": {"this_calculation": ["Our DFT code, PBEsol+U single point, 4 runs (20 atoms, spin-polarised): from 7 s (24 k-points, light settings) to 17 s (54 k-points) on 4 vCPUs (AMD EPYC), summing to 50 s.", "Our DFT code, PBEsol+U single point (20 atoms, 160 k-points, spin-polarised): 15 s on 16 vCPUs (Intel Xeon).", "Our DFT code, PBEsol+U search for the lowest filling of the orbitals, 2 runs (20 atoms, 18 k-points, spin-polarised, light settings): 6 to 12 s each on 4 vCPUs (AMD EPYC).", "Our DFT code, PBEsol+U relaxation (20 atoms, 54 k-points, spin-polarised, 7 steps): 2.0 min on 16 vCPUs (Intel Xeon).", "Our DFT code, PBEsol+U single point with band energies, 3 runs (20 atoms, 160 k-points, spin-polarised): from 15 s (bands at 9 k-points) to 54 s (bands at 23 k-points) on 16 vCPUs, summing to 86 s.", "Our DFT code, PBEsol+U DFPT Γ-point phonons, permittivity and Born charges with their ground state (20 atoms, 72 k-points, 288-point k-mesh for the field's response in a reduced basis, spin-polarised): 30 min on 16 vCPUs (Intel Xeon).", "Together these used 9.0 vCPU-hours."]}}